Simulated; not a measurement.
{"formula": "Sc3FeAl3Si2", "space_group": "P-62m", "property": "magnetic moments under pressure", "method": {"name": "r²SCAN, from cells of slightly less and more volume with the shape and atoms relaxed, at 0 K", "program": "dft", "known_error": "In our tests of r²SCAN on three strongly magnetic metals, the net moment's fall with pressure was within 12% of the measured one in two of them, but three times too small in YFe₂, and in 29 crystals whose d ln m/d ln V was 1 or more, another meta-GGA found no magnetic order in half, and typically differed by a factor of two in the rest."}, "notes": ["The remaining notes are on the crystal's structure and ground state.", "r²SCAN can give a metal moments that are too large, or that the real one lacks, and can choose the wrong order."], "structure": {"cell": {"a": 6.581, "c": 3.992}, "sites": [["Sc", "3f", 0.4143, 0, 0], ["Fe", "1a", 0, 0, 0], ["Al", "3g", 0.7647, 0, 0.5], ["Si", "2d", "1/3", "2/3", 0.5]], "relaxed_in": "r²SCAN", "starting_structure": "a calculated one from the Open Quantum Materials Database"}, "values": {"log_moment_slope_with_log_volume": 2.59, "hydrostatic_bulk_modulus_GPa": 107}, "ground_state": {"method": "r²SCAN", "program": "dft", "energy_above_hull_meV_per_atom": 0, "magnetic_order": "antiferromagnetic"}, "notes_on_the_results": {"notes": ["With 2% less and more volume (steps of 0.02 in ln V), and the shape and atoms relaxed, in the same magnetic order, the pressure changes by +2.24 and −2.06 GPa, which is a bulk modulus of 107 GPa. Each 1% of volume changes a by 0.35% and c by 0.29%.", "The integral of the spin density's size, which is 0.28 μB per atom, changes by −5.31% when squeezed and by +5.04% when stretched, so d ln m/d ln V is 2.59."]}, "run_times": {"this_property": ["r²SCAN relaxation in a fixed cell, 5 runs (18 atoms, 448 k-points, spin-polarised): from 21 s (2 steps) to 77 s (3 steps) on 16 vCPUs, summing to 3.2 min."]}}